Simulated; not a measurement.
{"formula": "Sc2MgHf2", "space_group": "R-3m", "property": "orbital make-up of the electronic states", "method": {"name": "r²SCAN, with Löwdin's projections of the states", "program": "our DFT code", "known_error": "In our tests on 61 crystals, our DFT code and VASP agreed within 0.05 eV on a centre and 1 point on a share nine times in ten, but another choice of orbitals often changes a share by 10 to 60% of itself, and typically moves a centre by 0.1 eV, or by 0.3 for an early metal's d and 0.7 for a metal's p."}, "notes": ["Our DFT code projects the states on free atoms' orbitals, made orthogonal by Löwdin's method, and our own script averages over energy, so counts and shares are approximate.", "A shell's centre is the mean energy of the middle 80% of its filled states, over all its element's atoms, and its marks are the means around their 10% and 90% points. Its count includes its share of the bonds, so a formally empty shell has one too.", "Energies are from the Fermi level, and states are counted down to −17 eV. A shell may have gaps between its marks, so its centre is a mean and needn't be a level. Weight in a distant band can pull a mark far out, and the centre too.", "Densities of states are of both spins, and are converged to about 5%, except beside narrow peaks and in dips. Those at the Fermi level are averaged over about 0.1 eV, so beside a steep edge they take in its tail.", "The rest of the states lies in shells that aren't named, such as most elements' outer s, or in no orbital, as between the atoms. Most metals' empty p shells aren't projected on, so their neighbours' counts and shares take in part of that weight.", "The d shell of Sc is wide enough to take in part of the neighbours' states, so its weight in the filled states and at the Fermi level can be too high.", "These states are calculated without spin–orbit coupling, which would split Hf 5d."], "caution": "The crystal's structure or ground state is in some doubt; see the notes after the results.", "values": {"filled_shells": {"Sc 3d": {"electrons_per_atom": 1.9, "centre_eV": -1.02, "lower_mark_eV": -2.6, "upper_mark_eV": -0.2}, "Hf 5d": {"electrons_per_atom": 3.1, "centre_eV": -1.48, "lower_mark_eV": -3.1, "upper_mark_eV": -0.3}}, "states_at_the_fermi_level_per_eV_per_atom": 0.86, "mean_states_per_eV_per_atom_in_ranges_from_the_fermi_level": {"−1.5 to 0 eV": 1.0, "−0.3 to 0 eV": 0.8, "0 to 0.3 eV": 1.12, "0 to 1.5 eV": 1.15}, "shares_at_the_fermi_level_percent": {"Sc 3d": 42, "Hf 5d": 41, "the rest": 17}, "states_at_the_fermi_level_per_eV_per_atom_of_its_element": {"Sc 3d": 0.9, "Hf 5d": 0.88}}, "structure": {"cell": {"a": 3.212, "c": 39.313}, "sites": [["Sc", "6c", 0, 0, 0.4023], ["Mg", "3a", 0, 0, 0], ["Hf", "6c", 0, 0, 0.1985]], "relaxed_in": "r²SCAN", "starting_structure": "a calculated one from the Alexandria database"}, "ground_state": {"method": "r²SCAN", "program": "our DFT code", "energy_above_hull_meV_per_atom": 59, "magnetic_order": "antiferromagnetic"}, "notes_on_the_results": {"notes": ["Within 1.5 eV of the Fermi level the density of states, per eV and atom and averaged over about 0.1 eV, is highest (1.57) at the upper end of that range. Within 1.5 eV of the Fermi level it is lowest (0.75) at −0.10 eV.", "The remaining notes are on the crystal's structure and ground state.", "DFT often gives a metal weak moments that the real one lacks, so this one's may not be real."]}, "run_times": {"this_property": ["Our DFT code, r²SCAN single point with density of states (10 atoms, 13×13×13 k-mesh, 24×24×24 k-mesh for the density of states, spin-polarised): 2.0 min on 16 vCPUs (AMD EPYC)."]}}